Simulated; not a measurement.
{"formula": "TeSeO4", "space_group": "Cc", "property": "a calculation that gave no result", "of": {"calculation": "a search for hops in a learned potential", "settings": {"ion": "O", "by": "vacancy"}}, "method": {"name": "a search for hops in a learned potential, for the crystal as relaxed in r²SCAN", "program": "UPET 0.3.1, and the DFT code"}, "notes": ["The remaining notes are on the crystal's structure and ground state.", "The gap in r²SCAN is typically 20 to 30% too narrow, by our tests.", "With spin–orbit coupling a gap in r²SCAN is usually too narrow, so it needn't be nearer the real one than the gap without."], "structure": {"cell": {"a": 8.078, "b": 12.558, "c": 4.462, "beta": 123.4}, "sites": [["Te", "4a", 0, 0.1107, 0], ["Se", "4a", 0.0014, 0.3777, 0.2583], ["O", "4a", 0.1881, 0.3902, 0.1809], ["O", "4a", 0.3146, 0.1068, 0.3123], ["O", "4a", 0.498, 0.4528, 0.885], ["O", "4a", 0.4988, 0.2544, 0.8238]], "relaxed_in": "r²SCAN", "starting_structure": "a measured one from the Crystallography Open Database"}, "ground_state": {"method": "r²SCAN", "program": "dft", "energy_above_hull_meV_per_atom": 0, "magnetic_order": "none"}, "notes_on_the_results": {"notes": ["No barrier is given for O by vacancies, since the search in the learned potential failed to reach the saddle of a hop that may decide the barrier, and a second search, in PET-OMat, gave no sound path either. So DFT had no sound path to calculate. The search ran in the learned potential PET-MAD, in a supercell of 48 atoms that repeats every 8.1 Å, with the crystal's lattice held. The vacancy and its saddles were then relaxed again in a cell of 288 atoms (16.2 Å), whose energies are given. The potential has no notion of charge. The vacancy is lowest at O4. It is as low at O4, 0.08 eV higher at O1, 0.09 eV higher at O1 and 0.18 eV higher at O2. Energies are counted from the vacancy's lowest form. The vacancy's lowest hops are one from O4 to O1, of 2.67 Å, with its saddle at 0.28 eV (0.49 in the smaller cell); another from O4 to O1, of 2.67 Å, at 0.29 eV (0.49 in the smaller cell); one from O1 to O3, of 2.91 Å, at 1.49 eV (2.71 in the smaller cell); another from O1 to O3, of 2.91 Å, at 1.53 eV (2.69 in the smaller cell); one from O1 to O3, of 2.84 Å, at 1.57 eV in the smaller cell. A saddle that is given only for the smaller cell couldn't be followed into the larger. Of 42 candidate hops, 6 were followed to a saddle. Halfway along, and roughly relaxed by the potential in the smaller cell, 2 hops whose saddles weren't reached lie at 0.54 eV and 0.58 eV. The search broke down there, so that is no result. Their bands had their highest images at 14.02 eV and 9.01 eV when given up, which is no result either. The search was then repeated with PET-OMat as the potential. As the potential relaxes them, without DFT, the hops that it followed to a saddle cross the crystal along c at 0.57 eV, which fails a check and may be far off. That figure doesn't count as a value. Halfway along, and roughly relaxed by the potential in the smaller cell, 3 hops whose saddles weren't reached lie at 0.46 eV, 0.69 eV and 1.93 eV. The search broke down there, so that is no result. 2 of their bands had their highest images at 9.78 eV and 3.42 eV when given up, which is no result either. Every barrier, place, length and energy here, but the perfect crystal's, comes from structures that the learned potential relaxed and DFT didn't. Fixed settings of the search for hops, unless a run says otherwise: BFGS relaxes the defect's forms to 0.015 eV/Å or for 150 steps, whichever comes first. A band starts with 5 to 9 images between its ends, and has springs of 1 eV/Å² and the improved tangent. FIRE moves it to 0.3 eV/Å or for 25 steps, and then, with its top image climbing and looser limits for the others, to 0.04 eV/Å or for 80 steps. A band that passes a resting place is split there. A top image that hasn't settled is then moved on its own, by BFGS. A hop is given up if its ends relax to other places, if over 0.12 eV/Å is left on its top image, or if an atom jumps over 2.2 Å between images. In a larger cell BFGS relaxes each form and saddle to 0.01 eV/Å or for 110 steps, with a saddle kept from moving along its band. Any band still running 120 minutes into the search is stopped, and so is any relaxation at 180 minutes. Within one search, any second potential only recalculates the energies, with no atom moved, and its figures aren't given here.", "The remaining notes are on the crystal's structure and ground state.", "The crystal's structure is within 0.1 Å of space group Ima2.", "The crystal's relaxation began in space group P1 with 12 atoms in the primitive cell, and ended within 0.03 Å of the higher symmetry of space group Cc."]}, "run_times": {"this_calculation": ["The learned potential PET-MAD, relaxations and nudged elastic bands for a vacancy's hops (47 atoms, at least 6 paths, minima and saddles relaxed again with 287 atoms): 35 min on 16 vCPUs (Intel Xeon).", "The learned potential PET-OMat, relaxations and nudged elastic bands for a vacancy's hops (47 atoms, at least 39 paths, minima and saddles relaxed again with 287 atoms): 73 min on 16 vCPUs (AMD EPYC).", "Together these used 29 vCPU-hours."]}}